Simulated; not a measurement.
{"material": "amorphous Ti₈₈Al₁₂ oxide", "nominal_atomic_percent": {"Al": 4.08, "O": 65.99, "Ti": 29.93}, "how_its_cells_were_made": "The learned potential PET-MAD-S 1.6 cooled 6 melts of about 100 atoms (starting temperature 2800 to 3300 K) at 61 to 72 K/ps, with its pressure corrected to DFT's, to 45% of their starting temperature, and then to 300 K in a few ps. VASP, in r²SCAN+rVV10 without spin, then relaxed each glass's atoms and volume at 0 K. Springs kept the hot anions from pairing. So fast a quench leaves more disorder than a real glass has, and the composition may really crystallise or unmix.", "cell": "Number 4 of 6. One cell's values scatter about the glass's.", "atoms_in_the_cell": {"Al": 4, "O": 66, "Ti": 30}, "structure": {"method": "A learned potential's quench, last relaxed in r²SCAN+rVV10 by our DFT code.", "cubic_cell_side_angstrom": 10.462, "positions_angstrom": {"Al": [[0.27, 4.47, 10.2], [8.22, 8.27, 9.53], [8.74, 7.9, 6.78], [7.58, 3.79, 10.08]], "O": [[0.11, 0.11, 6.63], [8.87, 9.01, 5.33], [7.65, 4.14, 8.33], [5.28, 5.43, 4.26], [8.18, 6.95, 8.24], [5.2, 7.06, 2.24], [10.38, 5.25, 3.92], [2.7, 6.21, 3.82], [4.87, 8.25, 10.36], [5.92, 6.32, 8.98], [7.79, 9.84, 0.05], [1.44, 2.19, 6.21], [4.85, 2.69, 4.43], [6.22, 9.61, 6.64], [9.26, 2.91, 5.25], [2.19, 8.08, 9.56], [7.52, 6.78, 5.86], [0.86, 7.95, 4.19], [9.42, 3.2, 2.69], [1.71, 3.28, 3.95], [0.7, 9.27, 1.54], [3.54, 9.7, 7.86], [3.43, 3.67, 6.19], [0.49, 6.08, 9.47], [5.21, 2.04, 1.13], [5.53, 0.03, 4.17], [8.84, 0.33, 2.53], [8.85, 1.76, 7.83], [10.03, 0.9, 10.2], [7.03, 4.16, 5.92], [1.11, 1.56, 1.52], [6.91, 2.28, 3.03], [2.13, 6.89, 1.54], [5.31, 0.27, 9.23], [9.86, 8.57, 10.12], [2.82, 1.81, 8.36], [1.19, 0.1, 8.74], [9.06, 4.44, 0.32], [2.52, 5.02, 8.37], [4.77, 3.68, 9.11], [2.82, 0.07, 0.41], [5.61, 10.24, 1.79], [6.04, 1.93, 7.06], [2.85, 2.82, 0.33], [2.63, 6.9, 6.62], [4.04, 5.63, 0.21], [10.45, 7.47, 6.87], [4.61, 8.01, 4.79], [7.79, 5.66, 3.06], [3.75, 4.17, 2.24], [0.67, 4.7, 6.68], [6.88, 8.41, 3.7], [0.82, 0.25, 3.84], [10.11, 6.62, 1.73], [5.14, 5.44, 6.99], [7.79, 1.04, 5.22], [2.05, 9.37, 5.78], [3.24, 1.46, 3.05], [8.57, 9.32, 8.0], [7.54, 7.27, 0.38], [6.34, 4.62, 0.6], [7.38, 2.07, 10.25], [3.67, 0.89, 6.05], [0.96, 4.39, 1.4], [0.8, 3.12, 9.18], [3.2, 9.15, 2.97]], "Ti": [[2.04, 0.33, 7.06], [5.2, 4.19, 5.53], [4.3, 5.33, 8.7], [0.93, 6.58, 3.08], [2.88, 7.78, 5.05], [1.61, 1.47, 10.05], [7.71, 2.51, 6.64], [9.51, 10.12, 0.94], [3.07, 2.25, 4.92], [5.93, 6.68, 0.37], [2.08, 3.31, 7.64], [7.1, 9.81, 5.08], [8.55, 1.86, 3.53], [9.7, 0.27, 8.32], [5.06, 0.37, 7.34], [5.08, 8.97, 3.04], [6.71, 6.6, 4.17], [0.31, 3.8, 5.1], [6.39, 0.67, 0.18], [3.62, 9.3, 9.7], [9.22, 4.96, 2.22], [7.01, 5.66, 7.51], [4.61, 3.68, 0.51], [0.86, 7.56, 0.19], [1.98, 10.39, 2.34], [2.05, 3.07, 2.03], [5.26, 1.47, 2.94], [0.26, 9.53, 5.07], [1.17, 6.33, 7.55], [3.64, 6.01, 2.19]]}}, "density": {"method": "The volume that VASP's r²SCAN+rVV10 gave after the learned potential's quench.", "known_error": "It was 4% from the measured density (root mean square) in 45 oxide glasses and dense films.", "g_per_cm3": 3.77}, "thermal_conductivity": {"method": "Calculated by the harmonic theory of Allen and Feldman, in r²SCAN+rVV10 without spin, by our plane-wave PAW DFT code. That relaxed the cell's atoms again at its volume, to 0.003 eV/Å, and found its force constants by perturbation theory, at 500 eV and Γ. They were interpolated to 4×4×4 wavevectors, with the long-ranged forces of the Born charges. A mode's diffusivity sums its couplings to the others by the heat flux, and we gave that sum's delta function a Gaussian's standard deviation of 1.3 meV, which is four spacings of the lower half of the modes. The modes have Bose–Einstein statistics, and the structure is frozen at every temperature. Anharmonicity, the long free paths of sound waves, any electrons' heat and a film's interfaces are left out.", "known_error": "It usually reads low, and it failed its check on films. For about 55 bulk oxide glasses at room temperature, it gave a median 0.8 of the measured value, and 0.65 to 1.1 for eight in ten. About a quarter of those were measured as diffusivities, which we multiplied by our own heat capacities. For 19 oxide and nitride films the median was 0.8 too, but that range was 0.5 to 1.6, and it predicted the changes between one laboratory's films no better than assuming none. In–Zn and In–Ga–Zn oxides read 0.45 to 0.75, and no oxide of Hf or Zr could be checked. Other temperatures are nearly unchecked, and the cold values can be much lower still, as Si₃N₄'s was at 100 K.", "cautions": ["Some of these results are doubtful; see the notes after them."], "at_300_k_w_per_m_k": 1.2, "along_x_y_and_z_at_300_k_w_per_m_k": [1.17, 1.17, 1.26], "by_temperature_w_per_m_k": {"100 K": 0.517, "150 K": 0.772, "200 K": 0.961, "250 K": 1.1, "300 K": 1.2, "400 K": 1.33, "500 K": 1.4, "600 K": 1.44}, "notes_on_the_results": {"cautions": ["In this cell, some interpolated modes away from Γ are imaginary, and are left out."]}}, "dielectric_response": {"method": "Perturbation theory in r²SCAN+rVV10 by our DFT code, on a shifted 2×2×2 mesh, with the ions' part from the harmonic modes at Γ. One soft mode can dominate that part in a cell.", "known_error": "These weren't themselves checked against measurements. In 356 oxide cells both constants were a median 2% above those of a method in VASP, whose static constant erred by about 25% against measured oxides. That one was 1.6 to 1.8 times too high for five of nine films with much La or Zr, and only 0.4 to 0.6 of the four highest measured constants, those of Nb₂O₅, SrTa₂O₆, LaLuO₃ and a bismuth borate.", "electronic_dielectric_constant": 5.12, "static_dielectric_constant": 26.1, "mean_born_charges_e": {"Al": 3.38, "O": -2.54, "Ti": 5.13}}, "run_times": ["r²SCAN+rVV10 relaxation, perturbation theory with a field and Allen–Feldman sums in our DFT code (100 atoms): 441 s on 16 vCPUs (AMD EPYC)."]}